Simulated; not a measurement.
{"formula": "EuI2", "space_group": "Pnma", "property": "Mössbauer parameters", "of": {"nucleus": "151Eu"}, "method": {"name": "r²SCAN+rVV10", "program": "dft", "known_error": "In our tests its isomer shifts missed 26 measured ones by 1.3 mm/s on average, of a range of 14."}, "notes": ["The parameters are for atoms at rest. Velocities are for the γ ray of 21.54 keV. The coupling is eQVzz, for the ground level's tabulated quadrupole moment Q of +903 mb (Stone, IAEA, INDC(NDS)-0833, 2021).", "The isomer shift is against EuF₃, from the density at the nucleus by a straight line that is fitted to the measured shifts of 26 sites. It spreads the shifts of Eu(II) about half as widely again as they are measured. For Eu(III) it has held only in oxides and a fluoride. Beside Cl and Br, r²SCAN left that ion partly divalent, and its shift 4 mm/s too low. We haven't compared this nucleus's calculated couplings with measured ones.", "Spin–orbit coupling is left out, which can move the gradients at and beside Eu and I. In our tests it moved some heavy elements' by next to nothing, and Bi's in Bi₂Se₃ by over half.", "The gradients are those of the magnetic state, whose order, uneven filling of the orbitals or slight distortion can give a site a gradient or an asymmetry that the structure's symmetry forbids.", "The line was fitted to shifts from −13.6 to +0.8 mm/s, so one outside that range may be further off.", "The remaining notes are on the crystal's structure and ground state.", "r²SCAN can make the volume of a compound of divalent Eu 5% too small.", "r²SCAN puts europium's filled 4f states too high, so the real gap may be much wider than r²SCAN's.", "With spin–orbit coupling a gap in r²SCAN+rVV10 is usually too narrow, so it needn't be nearer the real one than the gap without.", "r²SCAN+rVV10 can choose the wrong magnetic order, or give one to a crystal that really has none."], "structure": {"cell": {"a": 12.216, "b": 4.788, "c": 8.337}, "sites": [["Eu", "4c", 0.1729, 0.25, 0.129], ["I", "4c", 0.3815, 0.25, 0.8815], ["I", "4c", 0.3938, 0.25, 0.3712]], "relaxed_in": "r²SCAN+rVV10", "starting_structure": "a measured one from the Crystallography Open Database"}, "values": {"sites": {"Eu": {"isomer_shift_mm_per_s": -13.9, "quadrupole_coupling_mm_per_s": -4.97, "Vzz_1e21_V_per_m2": -3.96, "asymmetry": 0.77, "Vzz_axis": "at 47° to its shortest bond (to I)"}}}, "ground_state": {"method": "r²SCAN+rVV10", "program": "dft", "energy_above_hull_meV_per_atom": 0, "magnetic_order": "ferromagnetic"}, "notes_on_the_results": {"notes": ["No hyperfine field is given, since in our tests at Eu and Gd its contact part was 3 to 8 times the whole measured field."]}, "run_times": {"this_property": ["r²SCAN+rVV10 single point with electric field gradients (12 atoms, 96 k-points, spin-polarised): 45 s on 16 vCPUs (AMD EPYC)."]}}